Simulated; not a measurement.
{"title": "On NiF₂(110), one Ni atom takes 2 py", "sort": "ligand addition", "process": "A model of a step in thermal atomic layer etching. Materials and reagents are varied systematically, so this pair needn't be a known or workable etch.", "surface": "NiF₂(110). The reacting atom is one of the top Ni atoms, chosen for its low coordination. It starts with 5 F as neighbours, of which no F is terminal.", "notation": "Each energy is that of its equation's right side less the left, so it's negative where energy is released. What isn't in square brackets is a gas. py is pyridine.", "series": [{"series": "On fluorides and fluorinated surfaces, a metal atom takes 2 py", "what_changes": "the surface", "here": "NiF₂(110)"}, {"series": "On the (110) face of a rutile difluoride, a metal atom takes 2 py", "what_changes": "the compound", "here": "NiF₂"}, {"series": "On NiF₂(110), one Ni atom takes 2 of a neutral base", "what_changes": "the ligand", "here": "py"}, {"series": "On NiF₂(110), one Ni atom takes one py after another", "what_changes": "their number", "here": 2}], "method": {"slab": "The slab was cut from the crystal, at r²SCAN+rVV10's lattice, as a stoichiometric and nonpolar one whose ending the learned potential PET-MAD chose. Both its sides were relaxed in r²SCAN+rVV10 before its lowest atoms were held. Its ions start in high spin, in an antiferromagnetic order. The searches for lower electronic states keep that order, and no Hubbard U is used. For this record DFT relaxed all but the 30 held atoms of the slab's 108 (Ni₃₆F₇₂), in a periodic cell of 11.26 by 11.26 Å at 109° (1.20 nm²) that is 30 Å high.", "dft": "Plane-wave PAW DFT in our DFT code, with a cutoff of 570 eV (around which the plane waves fade out), the Γ point alone, Gaussian smearing of 0.02 eV and a dipole correction. Each gas is one molecule in a box, at the same cutoff. Structures were converged on r²SCAN+rVV10's own forces, to 0.03 eV/Å unless a doubt says otherwise, by our optimiser, in which a learned potential only chooses the next point. Each energy is then a single point with a search for lower electronic states, magnetic ones included. The values in HSE06-D3(BJ), rev-vdW-DF2, RPBE and ωB97M-V are such single points on r²SCAN+rVV10's structures, and not those methods' own minima or saddles. RPBE has no dispersion term, so can put a state that dispersion binds, as it does a large adsorbed molecule, far too high.", "search": "Each changed surface was searched with the potential PET-MAD-S 1.6, learned from r²SCAN without spin, with D3(BJ) added, in 144 to 528 relaxations from random starts, short hot dynamics, ligands placed anew and hops of anions. That potential was shown Mg in place of Ni, and Zn for the reacting atom. The lowest forms were then annealed and ranked again by a second learned potential, for further starts. Only forms in which every ligand is whole and bonded to the reacting atom, and no other metal atom has moved by over 1.6 Å, were counted. Those counts include a deeper search, from new starts and with more moves of anions, for the surface with 2 py on its Ni atom and the surface without its Ni atom and 2 F. The vacancy was also searched without the limit on moves. More starts were then made from these states' forms and their relatives' (with other ligands, or more or fewer, on this slab or a like one), and most were first relaxed and ranked with a second learned potential. Such a start led DFT to the given form of [the surface without its Ni atom and 2 F]. This record's counts and times leave out that ranking, and the starts that weren't kept. Molecules' shapes and spins were searched with the learned potential OrbMol-v2. DFT relaxed the lowest one or few of each, and its own lowest is given. A lower form may exist.", "crystal": "The bulk crystal is NiF₂ in the space group P4_2/mnm, relaxed in r²SCAN+rVV10, with a 5×5×7 mesh of k-points. It starts as an antiferromagnet, and its largest moment in μB ends at 1.8 in HSE06-D3(BJ), 1.6 in RPBE, 1.6 in rev-vdW-DF2, 1.7 in r²SCAN+rVV10 and 1.8 in ωB97M-V."}, "known_errors": ["This sort of step hasn't been checked against measurements on surfaces.", "A search with twice the effort and another seed led DFT to a form of one of the changed surfaces over 0.1 eV lower in 11 of 46 repeated cases (by up to 1.33 eV). Those repeats were made without any deeper search. On halides, slabs with 1.5 to 2.1 times the atoms changed 12 cases' energies by 0.076 eV on average (2.1% of their mean size), and by at most 0.22. VASP, on the same structures and where it found the same total moments, changed 26 cases' energies by 0.035 eV on average (1.3% of their mean size), and by at most 0.18. A finer k-mesh changed 24 cases' energies by 0.007 eV on average (0.2% of their mean size), and by at most 0.08.", "With two or more ligands on the atom, one search alone can miss a far lower form. ", "Molecules and crystals passed our check of the changes between like cases, against measured or tabulated enthalpies, which include the vibrations that these energies lack. r²SCAN+rVV10's mean errors, with their shares of the enthalpies' mean size, were 0.17 eV (5%) for 19 sublimations of halides, 0.10 eV (9%) for 13 gaseous dimers and adducts, 0.31 eV (33%) for 9 gas reactions that each exchange two to four F for Cl (half of it from InF₃ alone) and 0.33 eV (35%) for 4 reactions that form gaseous acetylacetonates. In the first two groups its values mostly lie above the enthalpies. On r²SCAN+rVV10's structures the four shares were 4, 8, 50 and 52% in HSE06-D3(BJ); 11, 10, 39 and 46% in rev-vdW-DF2; 43, 42, 41 and 53% in RPBE; 4, 5, 35 and 24% in ωB97M-V.", "Energies are electronic ones, extrapolated to no smearing, with no zero-point, thermal or entropy terms and no spin–orbit coupling. They hold for this slab and coverage, and the slab's size wasn't varied for this case.", "These are differences between minima. No barrier was calculated, nor any decomposition of the ligands, and each gas is the one written molecule, though some would condense or form larger ones."], "doubts": ["Some of these results are doubtful; see the notes after them."], "values": [{"quantity": "energy to take up the last ligand", "definition": "[the surface with 1 py on its Ni atom] + pyridine → [the surface with 2 py on its Ni atom]", "eV": {"r²SCAN+rVV10": -0.43, "HSE06-D3(BJ)": -0.37, "rev-vdW-DF2": -0.5, "RPBE": 0.34, "ωB97M-V": -0.46}, "agreement": "The 4 methods with dispersion agree on the sign, and span 0.13 eV, or 30% of r²SCAN+rVV10's value. RPBE, without dispersion, has the opposite sign to r²SCAN+rVV10."}, {"quantity": "energy for the atom to leave with its ligands", "definition": "[the surface with 2 py on its Ni atom] → [the surface without its Ni atom and 2 F] + NiF₂(py)₂", "eV": {"r²SCAN+rVV10": 5.0, "HSE06-D3(BJ)": 4.74, "rev-vdW-DF2": 3.35, "RPBE": 1.28, "ωB97M-V": 5.26}, "agreement": "The 4 methods with dispersion agree on the sign, and span 1.91 eV, or 38% of r²SCAN+rVV10's value. RPBE, without dispersion, has the same sign as r²SCAN+rVV10."}, {"quantity": "energy for the atom to leave as its plain halide", "definition": "[the starting surface] → [the surface without its Ni atom and 2 F] + NiF₂", "eV": {"r²SCAN+rVV10": 5.49, "HSE06-D3(BJ)": 5.05, "rev-vdW-DF2": 3.97, "RPBE": 2.62, "ωB97M-V": 5.47}, "agreement": "The 4 methods with dispersion agree on the sign, and span 1.52 eV, or 28% of r²SCAN+rVV10's value. RPBE, without dispersion, has the same sign as r²SCAN+rVV10."}, {"quantity": "energy of the whole removal from this site", "definition": "[the starting surface] + 2 pyridine → [the surface without its Ni atom and 2 F] + NiF₂(py)₂", "eV": {"r²SCAN+rVV10": 2.56, "HSE06-D3(BJ)": 2.55, "rev-vdW-DF2": 1.0, "RPBE": 0.67, "ωB97M-V": 2.89}, "agreement": "The 4 methods with dispersion agree on the sign, and span 1.89 eV, or 74% of r²SCAN+rVV10's value. RPBE, without dispersion, has the same sign as r²SCAN+rVV10."}, {"quantity": "energy of the vacancy's healing", "definition": "[the surface without its Ni atom and 2 F] → [the surface without its Ni atom and 2 F, with its other metal atoms free to change sites]", "eV": {"HSE06-D3(BJ)": -0.96, "rev-vdW-DF2": -0.67, "RPBE": -0.61, "ωB97M-V": -1.03}}, {"quantity": "energy of the whole removal from the bulk crystal", "definition": "[one Ni atom's share of the bulk crystal] + 2 pyridine → NiF₂(py)₂", "eV": {"r²SCAN+rVV10": 0.6, "HSE06-D3(BJ)": 0.73, "rev-vdW-DF2": -0.52, "RPBE": -0.42, "ωB97M-V": 0.9}, "agreement": "The 4 methods with dispersion disagree on the sign, and span 1.42 eV, at least twice the size of r²SCAN+rVV10's value. RPBE, without dispersion, has the opposite sign to r²SCAN+rVV10."}], "notes": ["In the search for the surface with 2 py on its Ni atom, DFT met a form 1.40 eV lower in which a ligand was no longer bonded to the reacting atom. That form was passed over, so the state may be metastable.", "For NiF₂(py)₂, a form whose total moment is 2 μB larger lies only 0.27 eV higher in r²SCAN+rVV10. The other methods didn't calculate it.", "In rev-vdW-DF2 a slab has next to no gap where r²SCAN+rVV10 gives it one, so those values are less sure.", "The energies of leaving and removal are to the vacancy at the atom's own site. Adding the energy of healing gives them once its neighbours have moved.", "HSE06-D3(BJ)'s values are less sure, since the program warned of the surface with 2 py on its Ni atom and the surface without its Ni atom and 2 F (dispersion reference change).", "D3's coefficients for Ni switch near these structures, by a step of about 0.05 eV for each such atom, so HSE06-D3(BJ)'s values, and any that build on them, are less sure."], "states": {"about": "All of these are r²SCAN+rVV10's, unless a key names another method. An atom's number is its place in the cell, and a bonded neighbour is any atom within about 1.3 times the sum of the covalent radii. Atoms' moments are Hirshfeld's. A slab's gap and edges are those of the whole thin slab at its k-points, surface states and underside included, so they aren't the material's own. Where a molecule has no bound empty level, its LUMO is a state of its box. The dipole is the whole cell's, and is positive where its positive end is on top. Numbers differ from state to state. Positions are those of the reacting atom, its ligands and their bonded neighbours, or of the atoms around a vacancy, with the vacuum along +z.", "each": [{"state": "the starting surface", "formula": "Ni₃₆F₇₂", "bonded_neighbours_Å": {"Ni36": "F79 1.94, F92 1.97, F89 1.97, F96 1.97, F82 1.97"}, "bonds_that_tie_it_to_the_surface_Å": {"Ni36": [1.94, 1.97, 1.97, 1.97, 1.97]}, "bader_charges_e": {"Ni36": 1.47}, "moments_muB": {"cell": 0.0, "Ni36": 1.75, "sizes on the other Ni": "1.72 to 1.75"}, "gap_eV": {"r²SCAN+rVV10": 1.68, "HSE06-D3(BJ)": 4.32}, "band_edges_from_the_vacuum_eV": {"r²SCAN+rVV10": {"highest_filled": -7.09, "lowest_empty": -5.41}, "HSE06-D3(BJ)": {"highest_filled": -8.61, "lowest_empty": -4.3}}, "dipole_e_Å": 0.01, "positions_Å": "Ni36 -0.57 4.46 13.76; F79 -0.59 4.43 11.82; F82 -2.53 4.34 13.92; F89 1.39 4.58 13.86; F92 -1.09 6.36 13.86; F96 -0.04 2.57 13.92"}, {"state": "the surface with 1 py on its Ni atom", "formula": "Ni₃₆C₅H₅NF₇₂", "other_starts_relaxed_by_dft_lie_higher_by_eV": [0.0, 0.0], "bonded_neighbours_Å": {"Ni36": "N109 2.01, F96 2.02, F92 2.02, F82 2.02, F89 2.02, F79 2.04"}, "bonds_that_tie_it_to_the_surface_Å": {"Ni36": [2.02, 2.02, 2.02, 2.02, 2.04]}, "ligands'_bonds_to_metal_atoms_Å": ["py: N109–Ni36 2.01"], "rise_from_its_starting_place_Å": 0.16, "bader_charges_e": {"Ni36": 1.43, "N109": -1.3, "sum over the ligands": 0.16}, "moments_muB": {"cell": 0.0, "Ni36": 1.71, "sizes on the other Ni": "1.72 to 1.75"}, "gap_eV": {"r²SCAN+rVV10": 1.62, "HSE06-D3(BJ)": 4.3}}, {"state": "the surface with 2 py on its Ni atom", "formula": "Ni₃₆C₁₀H₁₀N₂F₇₂", "other_starts_relaxed_by_dft_lie_higher_by_eV": [0.15, 0.15], "bonded_neighbours_Å": {"Ni36": "N109 2.03, N120 2.03, F92 2.04, F89 2.05, F100 2.11"}, "bonds_that_tie_it_to_the_surface_Å": {"Ni36": [2.04, 2.05, 2.11]}, "ligands'_bonds_to_metal_atoms_Å": ["py: N109–Ni36 2.03", "py: N120–Ni36 2.03"], "rise_from_its_starting_place_Å": 1.26, "bader_charges_e": {"Ni36": 1.38, "N109": -1.32, "N120": -1.32, "sum over the ligands": 0.29}, "moments_muB": {"cell": 0.0, "Ni36": 1.71, "sizes on the other Ni": "1.72 to 1.75"}, "gap_eV": {"r²SCAN+rVV10": 1.38, "HSE06-D3(BJ)": 4.03}, "band_edges_from_the_vacuum_eV": {"r²SCAN+rVV10": {"highest_filled": -4.71, "lowest_empty": -3.33}, "HSE06-D3(BJ)": {"highest_filled": -6.23, "lowest_empty": -2.2}}, "dipole_e_Å": 1.6, "positions_Å": "Ni36 -0.15 5.06 15.02; F89 1.42 4.62 13.78; F92 -1.06 6.40 13.78; F100 1.08 6.77 15.14; N109 0.77 3.82 16.34; C110 0.28 2.60 16.63; C111 1.01 1.68 17.37; C112 2.27 2.03 17.83; C113 2.75 3.30 17.56; C114 1.97 4.17 16.82; H115 -0.69 2.35 16.22; H116 0.59 0.70 17.52; H117 2.87 1.31 18.38; H118 3.73 3.62 17.89; H119 2.32 5.16 16.57; N120 -1.61 5.54 16.34; C121 -1.63 6.79 16.84; C122 -2.70 7.27 17.57; C123 -3.78 6.44 17.81; C124 -3.74 5.13 17.34; C125 -2.63 4.71 16.62; H126 -0.79 7.42 16.59; H127 -2.69 8.30 17.90; H128 -4.65 6.80 18.35; H129 -4.56 4.44 17.47; H130 -2.58 3.71 16.21"}, {"state": "pyridine", "formula": "C₅H₅N", "bader_charges_e": {"N1": -1.24}}, {"state": "the surface without its Ni atom and 2 F", "formula": "Ni₃₅F₇₀", "other_starts_relaxed_by_dft_lie_higher_by_eV": [0.14, 0.14, 0.57], "bonded_neighbours_Å": {"F78": "Ni16 1.91, Ni18 1.91", "F91": "Ni27 1.89, Ni30 1.90", "F88": "Ni25 1.89, Ni35 1.90", "F81": "Ni21 1.89, Ni30 1.90", "F95": "Ni19 1.89, Ni35 1.90", "Ni27": "F91 1.89, F98 1.91, F92 1.96, F89 2.01, F90 2.06", "Ni25": "F88 1.89, F97 1.91, F86 1.96, F89 2.01, F87 2.06", "Ni21": "F81 1.89, F96 1.91, F83 1.96, F80 2.01, F82 2.06"}, "moments_muB": {"cell": -2.0, "sizes on the other Ni": "1.72 to 1.76"}, "gap_eV": {"r²SCAN+rVV10": 1.38, "HSE06-D3(BJ)": 4.0}, "dipole_e_Å": 0.45, "positions_Å": "Ni21 -3.81 2.78 13.78; Ni25 2.66 6.13 13.78; Ni27 -0.04 8.06 13.78; F78 -0.59 4.43 11.79; F81 -2.70 4.29 13.97; F88 1.55 4.61 13.94; F91 -1.11 6.51 13.94; F95 -0.04 2.39 13.97"}, {"state": "NiF₂(py)₂", "formula": "NiC₁₀H₁₀N₂F₂", "other_starts_relaxed_by_dft_lie_higher_by_eV": [0.27, 0.3], "bonded_neighbours_Å": {"Ni1": "F3 1.78, F2 1.78, N15 1.90, N4 1.90"}, "bader_charges_e": {"Ni1": 1.13, "F2": -0.71, "F3": -0.71, "N4": -1.27, "N15": -1.27}, "homo_lumo_gap_eV": {"r²SCAN+rVV10": 2.19, "HSE06-D3(BJ)": 4.21}, "positions_Å": "Ni1 10.03 8.47 10.49; F2 10.73 9.91 9.69; F3 9.34 7.03 11.28; N4 8.85 8.24 9.03; C5 8.87 9.08 7.98; C6 8.02 8.93 6.90; C7 7.09 7.90 6.89; C8 7.07 7.04 7.98; C9 7.95 7.23 9.03; H10 9.61 9.86 8.05; H11 8.08 9.64 6.08; H12 6.41 7.77 6.06; H13 6.37 6.21 8.03; H14 7.98 6.59 9.90; N15 11.22 8.71 11.95; C16 12.08 9.74 11.97; C17 12.96 9.94 13.03; C18 12.95 9.07 14.10; C19 12.05 8.01 14.07; C20 11.21 7.86 12.99; H21 12.04 10.39 11.11; H22 13.63 10.79 12.99; H23 13.62 9.20 14.94; H24 12.00 7.29 14.88; H25 10.49 7.05 12.91"}, {"state": "NiF₂", "formula": "NiF₂", "bonded_neighbours_Å": {"Ni1": "F3 1.70, F2 1.70"}, "bader_charges_e": {"Ni1": 1.26, "F3": -0.63}, "moments_muB": {"molecule": 2.0, "Ni1": 1.64, "F2": 0.18, "F3": 0.18}}, {"state": "the surface without its Ni atom and 2 F, with its other metal atoms free to change sites", "formula": "Ni₃₅F₇₀", "other_starts_relaxed_by_dft_lie_higher_by_eV": [0.0], "bonded_neighbours_Å": {"Ni27": "F91 1.92, F78 1.94, F81 1.98, F99 1.99, F97 2.00", "F78": "Ni27 1.94, Ni16 2.00, Ni18 2.00", "F91": "Ni27 1.92, Ni30 1.92", "F81": "Ni30 1.97, Ni27 1.98, Ni21 2.00", "Ni35": "F74 1.94, F85 1.96, F99 1.96, F93 1.99, F97 1.99", "Ni19": "F95 1.92, F98 1.96, F80 2.02, F94 2.04, F64 2.05, F99 2.05", "Ni25": "F89 1.89, F88 1.92, F86 1.97, F87 2.02, F97 2.03", "F88": "Ni25 1.92, Ni23 1.96"}, "moments_muB": {"cell": -2.0, "sizes on the other Ni": "1.72 to 1.77"}, "gap_eV": {"r²SCAN+rVV10": 1.51, "HSE06-D3(BJ)": 4.19}, "dipole_e_Å": 0.5}]}, "notes_on_the_results": {"doubts": ["The single point of NiF₂(py)₂ has a force of 0.08 eV/Å, where the run that made its structure had 0.01."]}, "run_times": ["r²SCAN+rVV10 relaxation in our DFT code, with the learned potential PET-MAD choosing the steps, 14 runs (105 to 130 atoms): 235 to 1,289 s each on 16 vCPUs (AMD EPYC, AMD EPYC 9755, Intel Xeon).", "r²SCAN+rVV10 single point in our DFT code, with a search for lower electronic states, 14 runs (105 to 130 atoms): 169 to 470 s each on 16 vCPUs (AMD EPYC, AMD EPYC 9755, Intel Xeon).", "search for low forms with the learned potential PET-MAD and D3(BJ), 8 runs (105 to 130 atoms): 1,240 to 3,221 s each on 16 vCPUs (AMD EPYC, Intel Xeon).", "rev-vdW-DF2 single point in our DFT code, with a search for lower electronic states, 5 runs (105 to 130 atoms): 98 to 698 s each on 16 vCPUs (AMD EPYC, AMD EPYC 9755, Intel Xeon).", "RPBE single point in our DFT code, with a search for lower electronic states, 5 runs (105 to 130 atoms): 66 to 412 s each on 16 vCPUs (AMD EPYC 9755, AMD EPYC 9R45, Intel Xeon).", "HSE06-D3(BJ) single point in our DFT code, with a search for lower electronic states, 2 runs (105 to 108 atoms): 355 to 1,352 s each on 16 vCPUs (AMD EPYC, Intel Xeon).", "ωB97M-V single point in our DFT code, with a search for lower electronic states, 2 runs (105 to 108 atoms): 1,122 to 6,798 s each on 16 vCPUs (AMD EPYC, Intel Xeon).", "anneals by molecular dynamics, and relaxations with a learned potential, and not DFT, 4 runs (105 to 130 atoms): 93 to 130 s each on one shared H100.", "HSE06-D3(BJ) single point in our DFT code, with a search for lower electronic states, 3 runs (105 to 130 atoms): 24 to 27 s each on one H100.", "ωB97M-V single point in our DFT code, with a search for lower electronic states, 3 runs (105 to 130 atoms): 47 to 69 s each on one H100.", "search for a molecule's low forms with the learned potential OrbMol-v2, 3 runs (3 to 25 atoms): 18 to 161 s each on 8 vCPUs (AMD EPYC, Intel Xeon).", "r²SCAN+rVV10 relaxation of a molecule in our DFT code, with the learned potential OrbMol-v2 choosing the steps, 5 runs (3 to 25 atoms): 55 to 418 s each on 16 vCPUs (AMD EPYC, Intel Xeon).", "r²SCAN+rVV10 single point of a molecule in our DFT code, with a search for lower electronic states, 2 runs (3 to 11 atoms): 74 to 92 s each on 8 vCPUs (AMD EPYC).", "rev-vdW-DF2 single point of a molecule in our DFT code, with a search for lower electronic states, 2 runs (3 to 11 atoms): 30 s each on 8 vCPUs (AMD EPYC).", "RPBE single point of a molecule in our DFT code, with a search for lower electronic states, 2 runs (3 to 11 atoms): 16 to 20 s each on 8 vCPUs (AMD EPYC).", "HSE06-D3(BJ) single point of a molecule in our DFT code, with a search for lower electronic states (11 atoms): 37 s on 8 vCPUs (AMD EPYC).", "ωB97M-V single point of a molecule in our DFT code, with a search for lower electronic states (11 atoms): 92 s on 8 vCPUs (AMD EPYC).", "r²SCAN+rVV10 single point of a molecule in our DFT code, with a search for lower electronic states, 3 runs (25 atoms): 222 to 402 s each on 16 vCPUs (AMD EPYC, Intel Xeon 6975P-C).", "rev-vdW-DF2 single point of a molecule in our DFT code, with a search for lower electronic states (25 atoms): 114 s on 16 vCPUs (AMD EPYC 9755).", "RPBE single point of a molecule in our DFT code, with a search for lower electronic states (25 atoms): 52 s on 16 vCPUs (Intel Xeon 6975P-C).", "HSE06-D3(BJ) single point of a molecule in our DFT code, with a search for lower electronic states (25 atoms): 29 s on one H100.", "ωB97M-V single point of a molecule in our DFT code, with a search for lower electronic states (25 atoms): 100 s on one H100.", "HSE06-D3(BJ) single point of a molecule in our DFT code, with a search for lower electronic states (3 atoms): 16 s on one H200.", "ωB97M-V single point of a molecule in our DFT code, with a search for lower electronic states (3 atoms): 18 s on one H200.", "r²SCAN+rVV10 single point of the bulk crystal in our DFT code, with a search for lower electronic states (6 atoms): 13 s on 16 vCPUs (Intel Xeon).", "rev-vdW-DF2 single point of the bulk crystal in our DFT code, with a search for lower electronic states (6 atoms): 5 s on 16 vCPUs (AMD EPYC).", "RPBE single point of the bulk crystal in our DFT code, with a search for lower electronic states (6 atoms): 11 s on 16 vCPUs (AMD EPYC).", "HSE06-D3(BJ) single point of the bulk crystal in our DFT code, with a search for lower electronic states (6 atoms): 12 s on one H100.", "ωB97M-V single point of the bulk crystal in our DFT code, with a search for lower electronic states (6 atoms): 13 s on one H100."]}